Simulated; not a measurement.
{"formula": "SrMg2Ga2N4", "space_group": "Cm", "property": "infrared spectrum", "method": {"name": "r²SCAN, from the harmonic vibrations at Γ and the Born charges", "program": "dft", "known_error": "In our tests of r²SCAN on 200 measured infrared and Raman lines of 41 crystals, half of the frequencies were within 1.6% and nine in ten within 7%, soft ones worst, but no intensity was compared with a measurement."}, "notes": ["By symmetry, the optical modes are 16A′ + 8A″, seen in both Raman and infrared spectra.", "Only a few kinds of bond are examined in naming a mode's motion, so it may also stretch others.", "The lines are at their harmonic, transverse frequencies. Stability away from Γ wasn't calculated. Intensities are areas, averaged over directions and for a mole of the formula as it's written. A relative one has the largest as 100. Brackets give the direction of the field that is absorbed. Only the main shares of the kinetic energy are given.", "The remaining notes are on the crystal's structure and ground state.", "The gap in r²SCAN is typically 20 to 30% too narrow, by our tests."], "caution": "Some of these results are doubtful; see the notes after them.", "structure": {"cell": {"a": 11.745, "b": 3.339, "c": 8.31, "beta": 134.86}, "sites": [["Sr", "2a", 0, 0, 0], ["Mg", "2a", 0.1823, 0, 0.5488], ["Mg", "2a", 0.6424, 0, 0.8178], ["Ga", "2a", 0.3727, 0, 0.1779], ["Ga", "2a", 0.8181, 0, 0.4563], ["N", "2a", 0.2605, 0, 0.8577], ["N", "2a", 0.4048, 0, 0.6373], ["N", "2a", 0.5976, 0, 0.3474], ["N", "2a", 0.785, 0, 0.1925]], "relaxed_in": "r²SCAN", "starting_structure": "a calculated one from the Materials Project"}, "values": {"infrared_active_lines": 24, "strongest_line_cm-1": 463, "its_intensity_km_per_mol": 1323, "total_intensity_km_per_mol": 8358, "highest_polar_longitudinal_frequency_cm-1": 737, "lines": [{"frequency_cm-1": 88, "symmetry": "A″ (∥ b)", "relative_intensity": 8, "raman_active": true, "kinetic_energy": "Sr 73%, Ga 17%"}, {"frequency_cm-1": 119, "symmetry": "A′ (⊥ b)", "relative_intensity": 11, "raman_active": true, "kinetic_energy": "Sr 60%, Ga 19%"}, {"frequency_cm-1": 133, "symmetry": "A′ (⊥ b)", "relative_intensity": 9, "raman_active": true, "kinetic_energy": "Sr 65%, Ga 25%"}, {"frequency_cm-1": 165, "symmetry": "A″ (∥ b)", "relative_intensity": 0, "raman_active": true, "kinetic_energy": "Ga 83%"}, {"frequency_cm-1": 169, "symmetry": "A′ (⊥ b)", "relative_intensity": 0, "raman_active": true, "kinetic_energy": "Ga 44%, N 33%, Mg 18%"}, {"frequency_cm-1": 217, "symmetry": "A′ (⊥ b)", "relative_intensity": 3, "raman_active": true, "kinetic_energy": "Ga 68%, Mg 21%"}, {"frequency_cm-1": 239, "symmetry": "A″ (∥ b)", "relative_intensity": 4, "raman_active": true, "kinetic_energy": "Mg 47%, Ga 28%, N 25%"}, {"frequency_cm-1": 253, "symmetry": "A′ (⊥ b)", "relative_intensity": 25, "raman_active": true, "kinetic_energy": "Mg 46%, Ga 28%, N 22%"}, {"frequency_cm-1": 254, "symmetry": "A″ (∥ b)", "relative_intensity": 0, "raman_active": true, "kinetic_energy": "Mg 59%, N 32%"}, {"frequency_cm-1": 291, "symmetry": "A′ (⊥ b)", "relative_intensity": 7, "raman_active": true, "kinetic_energy": "Ga 49%, N 34%"}, {"frequency_cm-1": 307, "symmetry": "A′ (⊥ b)", "relative_intensity": 42, "raman_active": true, "kinetic_energy": "Mg 58%, N 33%"}, {"frequency_cm-1": 327, "symmetry": "A′ (⊥ b)", "relative_intensity": 3, "raman_active": true, "kinetic_energy": "Mg 72%, N 16%"}, {"frequency_cm-1": 388, "symmetry": "A′ (⊥ b)", "relative_intensity": 40, "raman_active": true, "kinetic_energy": "N 50%, Ga 37%"}, {"frequency_cm-1": 450, "symmetry": "A′ (⊥ b)", "relative_intensity": 32, "raman_active": true, "kinetic_energy": "N 76%"}, {"frequency_cm-1": 463, "symmetry": "A″ (∥ b)", "relative_intensity": 100, "raman_active": true, "kinetic_energy": "N 87%", "motion": "stretches Ga–N"}, {"frequency_cm-1": 475, "symmetry": "A′ (⊥ b)", "relative_intensity": 34, "raman_active": true, "kinetic_energy": "Mg 52%, N 47%", "motion": "stretches Mg–N"}, {"frequency_cm-1": 499, "symmetry": "A″ (∥ b)", "relative_intensity": 40, "raman_active": true, "kinetic_energy": "N 88%", "motion": "stretches Ga–N"}, {"frequency_cm-1": 502, "symmetry": "A′ (⊥ b)", "relative_intensity": 41, "raman_active": true, "kinetic_energy": "N 69%, Mg 29%", "motion": "stretches Mg–N"}, {"frequency_cm-1": 528, "symmetry": "A″ (∥ b)", "relative_intensity": 13, "raman_active": true, "kinetic_energy": "N 66%, Mg 34%", "motion": "stretches Mg–N"}, {"frequency_cm-1": 553, "symmetry": "A″ (∥ b)", "relative_intensity": 44, "raman_active": true, "kinetic_energy": "N 67%, Mg 33%", "motion": "stretches Mg–N"}, {"frequency_cm-1": 593, "symmetry": "A′ (⊥ b)", "relative_intensity": 89, "raman_active": true, "kinetic_energy": "N 82%, Mg 15%", "motion": "stretches Mg–N"}, {"frequency_cm-1": 612, "symmetry": "A′ (⊥ b)", "relative_intensity": 69, "raman_active": true, "kinetic_energy": "N 93%", "motion": "stretches Ga–N"}, {"frequency_cm-1": 659, "symmetry": "A′ (⊥ b)", "relative_intensity": 15, "raman_active": true, "kinetic_energy": "N 89%", "motion": "stretches Ga–N and Mg–N"}, {"frequency_cm-1": 724, "symmetry": "A′ (⊥ b)", "relative_intensity": 3, "raman_active": true, "kinetic_energy": "N 95%", "motion": "stretches Ga–N"}]}, "ground_state": {"method": "r²SCAN", "program": "dft", "energy_above_hull_meV_per_atom": 0, "magnetic_order": "none"}, "notes_on_the_results": {"notes": ["The second strongest line, at 593 cm⁻¹, is 89% as strong as the strongest, so a small error could make them change places.", "The Born charges, as means over directions and each element's atoms, are 2.68 for Sr, 1.72 for Mg, 2.58 for Ga and −2.82 for N. A line's dipole needn't follow from the mean Born charges, since their principal values run from −3.77 to −2.31 for N."]}, "run_times": {"this_property": ["r²SCAN DFPT Γ-point phonons, permittivity and Born charges with their ground state (9 atoms, 144 k-points, further k-points of its own for the field's response): 28 s on 16 vCPUs (AMD EPYC)."]}}